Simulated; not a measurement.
{"formula": "Sc3BSb", "space_group": "Pm-3m", "property": "Mössbauer parameters", "of": {"nucleus": "121Sb"}, "method": {"name": "r²SCAN", "program": "dft", "known_error": "In our tests its isomer shifts missed 16 measured ones by 0.5 mm/s on average, and its quadrupole couplings missed 83 measured ones of various elements, three of them Sb's, by 10% in the median."}, "notes": ["The parameters are for atoms at rest. Velocities are for the γ ray of 37.13 keV.", "The isomer shift is against InSb, from the density at the nucleus by a straight line that is fitted to the measured shifts of 16 sites. In our tests that line put InSb itself at +0.47 mm/s, and not at zero. How well it ranks similar crystals hasn't been tested.", "The values leave out spin–orbit coupling."], "structure": {"cell": {"a": 4.628}, "sites": [["Sc", "3c", 0, 0.5, 0.5], ["B", "1b", 0.5, 0.5, 0.5], ["Sb", "1a", 0, 0, 0]], "relaxed_in": "r²SCAN", "starting_structure": "a calculated one from the Alexandria database"}, "values": {"sites": {"Sb": {"isomer_shift_mm_per_s": 1.83, "quadrupole_coupling_mm_per_s": 0}}}, "ground_state": {"method": "r²SCAN", "program": "dft", "energy_above_hull_meV_per_atom": 59, "magnetic_order": "none"}, "notes_on_the_results": {"notes": ["By Löwdin's projections, Sb's valence shell holds 1.59 s and 4.04 p electrons. These counts move charge from anions to cations, so they compare only between sites with like neighbours, and to about 0.03 electron. In a few test crystals an s electron was worth about −19 mm/s of shift, and a p electron +1."]}, "run_times": {"this_property": ["r²SCAN single point with electric field gradients, 2 runs (5 atoms): 8 s (2,048 k-points) and 9 s (4,000 k-points) on 4 vCPUs (AMD EPYC).", "r²SCAN single point (5 atoms, 864 k-points): 6 s on 4 vCPUs (AMD EPYC).", "Together these used 92 vCPU-seconds."]}}